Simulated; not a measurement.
{"formula": "Ti4NbIr5", "space_group": "P4/mmm", "property": "optical response and colour of a metal", "method": {"name": "r²SCAN", "program": "dft", "known_error": "In our tests on 21 metals, its reflectance near 633 nm missed the measured one by 4 percentage points in the median, but by 19 to 28 in copper, TiN and AuAl₂, and in an earlier test by 38 in VN."}, "notes": ["The spectrum is that of independent particles, without local fields or spin–orbit coupling. The free electrons' damping isn't calculated, but taken as 0.1 eV. The transitions between bands are smeared by 0.1 eV, and their lifetimes, which would smooth peaks and dips, are left out.", "A reflectance is a flat surface's at normal incidence, and the colour is that of its mirror reflection in daylight. They and ε are means over polarisations. The film is free-standing and has that mean ε, and the sunlight is AM1.5G. The sphere is far smaller than the wavelength, and a value for a range is a mean over photon energy.", "The lowest plasmon is taken as the first energy at which ε₁ rises through zero with an ε₂ under 2, or under 5 if that zero is sharp. The strongest peak of energy loss can lie far higher. Over 8 eV ε₁ often grazes zero, so the plasmon can be many eV wide, and another zero could have counted. Its energy hasn't been tested against measurement."], "structure": {"cell": {"a": 2.921, "c": 17.664}, "sites": [["Ti", "2g", 0, 0, 0.2044], ["Ti", "2g", 0, 0, 0.4009], ["Nb", "1a", 0, 0, 0], ["Ir", "1d", 0.5, 0.5, 0.5], ["Ir", "2h", 0.5, 0.5, 0.1122], ["Ir", "2h", 0.5, 0.5, 0.3001]], "relaxed_in": "r²SCAN", "starting_structure": "a calculated one from the Alexandria database"}, "values": {"unscreened_plasma_energy_of_free_electrons_eV": 4.76, "least_unscreened_plasma_energy_over_polarisations_eV": 3.82, "polarisation_of_plasmon_and_onset": "across c", "lowest_plasmon_eV": 12.8, "interband_onset_eV": null, "reflectance_percent": {"450 nm": 58, "550 nm": 56, "633 nm": 55, "650 nm": 55}, "permittivity_at_633_nm": {"ε1": 15, "ε2": 29}, "interband_ε2": {"0.5 eV": 89, "0.75 eV": 29, "1 eV": 20, "1.25 eV": 19, "1.5 eV": 20, "2 eV": 29, "3 eV": 24, "5 eV": 15}, "colour_CIELAB": {"L*": 79, "a*": -1, "b*": -1, "C*": 2}, "sunlight_absorbed_by_an_opaque_piece_percent": 42, "daylight_through_a_10_nm_film_percent": 13, "width_of_hyperbolic_range_eV": 0.0, "absorption_of_a_small_sphere_in_water_um2_per_um3": {"400 to 700 nm": 8.1, "700 to 1350 nm": 4.7}, "mean_interband_ε2_from_800_to_2500_nm": 29}, "ground_state": {"method": "r²SCAN", "program": "dft", "energy_above_hull_meV_per_atom": 37, "magnetic_order": "none"}, "notes_on_the_results": {"notes": ["The free electrons' plasma energy is 4.76 eV (5.2 across c and 3.8 along c). The plasmon is given for light polarised across c, where the crystal conducts best. That polarisation's ε₁ first rises through zero at 0.96 eV, but with an ε₂ of 17 that is too damped to count as a plasmon. The lowest zero that is sharp, or has little loss, is the plasmon at 12.80 eV.", "Up to 8 eV, the mean ε₂ of the transitions between bands has a local peak of 32 at 2.3 eV. For light polarised across c, the ε₂ of the transitions between bands is already over 1 at 0.3 eV, the lowest energy that is looked at, so no onset is given. A clear window, in which it stays under 1 just above the plasmon, is looked for only where the plasmon lies under 5 eV.", "At 633 nm, depending on the polarisation, it reflects 57% across c and 49% along c, a contrast of 9 points by the unrounded values.", "Between 0.5 and 5 eV, a small sphere of it in water absorbs with its most prominent peak at 1.45 eV, where its cross-section for each volume is 5.9 μm² per μm³ and ε is −2.3 + 15i for the polarisation that absorbs most. By 5 eV that cross-section has risen further, to 34. The sphere's plasmon needs ε₁ near −3.5 and a small ε₂.", "From 2.64 eV to 3.98 eV, ε₁ is negative for one polarisation and positive for another, and that is the widest of several such stretches. But to count as hyperbolic it has to be larger in size than ε₂ in both, and no such range is 0.05 eV wide. Within that stretch it comes nearest at 3.40 eV, where ε is −6.2 + 23i across c and 7.0 + 26i along c."]}, "run_times": {"this_property": ["r²SCAN single point with independent-particle optics (10 atoms, 484 k-points, 242-point k-mesh for the optics, 173 bands, k·p interpolation between the k-points): 2.6 min on 4 vCPUs (AMD EPYC)."]}}